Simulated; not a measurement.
{"formula": "Ba3Bi2(PO4)4", "space_group": "C2/c", "property": "point defect", "of": {"defect": "K on Ba's site", "site": ["Ba", "8f", 0.2166, 0.0622, 0.7744]}, "method": {"name": "HSE06 supercell at one k-point, with the atoms held where r²SCAN left them after a search in PBEsol, and corrected for its size", "program": "VASP 6.6.1, with our DFT code for the band gap and the permittivities, and pydefect 0.10.1 for the correction", "known_error": "Only two deep acceptors' levels were checked, which were 0.06 and 0.13 eV deeper than measured; it binds localised holes less deeply than our study in r²SCAN, by up to 2 eV in the widest gaps."}, "notes": ["Only the nearest neighbours are listed, so longer bonds may be left out.", "In such a compound of Bi, HSE06's gap may be too wide as well as too narrow, and the levels' depths err with it.", "The remaining notes are on the crystal's structure and ground state.", "With spin–orbit coupling a gap in r²SCAN is usually too narrow, so it needn't be nearer the real one than the gap without."], "caution": "The crystal's structure or ground state is in some doubt; see the notes after the results.", "values": {"host_band_gap_eV": 5.54, "stable_charges": [0, -1], "further_charges_may_be_stable": true, "transition_levels": [{"charges": "0/-1", "above_valence_band_eV": 0.73, "below_conduction_band_eV": 4.8}]}, "structure": {"cell": {"a": 20.474, "b": 8.804, "c": 8.739, "beta": 109.99}, "sites": [["Ba", "4e", 0, 0.0548, 0.25], ["Ba", "8f", 0.2166, 0.0622, 0.7744], ["Bi", "8f", 0.0812, 0.4418, 0.6843], ["P", "8f", 0.1112, 0.2127, 0.9876], ["P", "8f", 0.1447, 0.3061, 0.4508], ["O", "8f", 0.0651, 0.319, 0.4031], ["O", "8f", 0.0737, 0.0889, 0.0467], ["O", "8f", 0.0795, 0.3736, -0.0034], ["O", "8f", 0.0949, 0.1934, 0.7987], ["O", "8f", 0.1695, 0.4263, 0.3517], ["O", "8f", 0.1733, 0.358, 0.6347], ["O", "8f", 0.1708, 0.1485, 0.4386], ["O", "8f", 0.1896, 0.2079, 0.0731]], "relaxed_in": "r²SCAN", "starting_structure": "a measured one from the Crystallography Open Database"}, "ground_state": {"method": "r²SCAN", "program": "our DFT code", "energy_above_hull_meV_per_atom": 0, "magnetic_order": "none"}, "notes_on_the_results": {"notes": ["Charges from +1 to −1 were calculated, in a supercell of 100 atoms whose images lie 11.1 Å apart. There, at one mean-value k-point, away from Γ, VASP relaxed ten defect structures with PBEsol, and then, with r²SCAN, the best at each charge that the defect held. A relaxation stops, often at its first step in the second functional, once it is predicted to gain under 4 meV more in the first or 8 meV in the second, and that gain is counted. One that runs out of steps may have up to 50 meV left. The size correction (after Kumagai and Oba) uses a static permittivity of 9 to 26 by axis. Of two sites it is on the one that is lowest at a charge of −1, by 0.09 eV in PBEsol. Its other charges were started only there, and on another site its levels may differ.", "VASP then ran HSE06 on two of the defect's structures and on the perfect cell, with the atoms held. Those are the states that were stable in r²SCAN or might become so, and the hybrid hasn't tested any other charge. The valence-band top is the perfect cell's highest level, moved by r²SCAN's step from its k-point to the true top, and the gap of 5.5 eV is HSE06's by our DFT code. These values leave out spin–orbit coupling, which narrows the ground state's gap by 0.78 eV.", "As the Fermi level rises through the gap, the defect's charge goes from 0 to −1. (0/−1) lies 0.73 eV above the valence-band top and 4.80 eV below the conduction-band bottom. No positive state was found to be stable in the gap (but no starting structure put a second hole into the first one's distortion).", "Counting from the valence-band top, the study from r²SCAN's energies, in the same gap, has (0/−1) at 1.53 eV. That study's energy at a charge of 0 isn't plain r²SCAN's, whose self-interaction tends to spread a carrier. The trapped hole's energy is taken from its orbital, as calculated in the same structure without that carrier.", "At a charge of −1, it has 10 O at 2.75 to 3.30 Å, where Ba had 10 O at 2.70 to 3.21 Å. At a charge of 0, with one unpaired electron and 89% of the atoms' spin on two O, it has 10 O at 2.77 to 3.33 Å, where Ba had 10 O at 2.70 to 3.21 Å.", "With self-interaction taken out, the study in r²SCAN traps a hole 1.53 eV from the valence-band top, at a charge of 0. Methods can differ by half an eV or more on such a carrier, even on one structure.", "The remaining notes are on the crystal's structure and ground state.", "The ground state's band edges weren't searched for again with spin–orbit coupling, so its gap with that may be too wide.", "Without spin–orbit coupling, a wide gap in r²SCAN of an oxide of Bi is typically within about 10% of the measured edge of absorption."]}, "run_times": {"this_property": ["Our DFT code, r²SCAN single point (50 atoms, 16 k-points): 9 s on 16 vCPUs (AMD EPYC).", "Our DFT code, HSE06 single point with band energies (50 atoms, 9 k-points, bands at 2 k-points): 3.1 min on 16 vCPUs (AMD EPYC).", "Our DFT code, r²SCAN single point with band energies (50 atoms, 32 k-points, bands at 4 k-points): 10 s on 16 vCPUs (AMD EPYC).", "Our DFT code, r²SCAN DFPT Γ-point phonons, permittivity and Born charges with their ground state (50 atoms, 16 k-points, further k-points of its own for the field's response): 2.1 min on 16 vCPUs (AMD EPYC).", "pydefect, finite-size charge corrections, 20 runs: 2 to 4 s each on 4 vCPUs, summing to 50 s.", "Its runs, timed or not, include those on the perfect crystal, and the semilocal search for the defect's structures."]}}